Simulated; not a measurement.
{"series": "A free film of polar orthorhombic (Pca2₁) ZrO2 with (010) faces, 6 layers of cations thick, at its crystal's own lattice, with n × (H2O taken up) on each face of the cell", "what_changes": "the number n", "about": "These values are gathered from the members' own records, and the series may have further members that aren't given here. A pair of members is compared in the methods that have both. The methods disagree on it if two put it in opposite orders, each by more than any stated margin, and it's otherwise too close to tell if one is within that margin. Signs are counted likewise. A percentage is null where the mean size is within the margin. Agreement between methods doesn't show that they're right.", "quantities": [{"quantity": "the mean surface energy of its two faces, against free H2O at 0 K, in J/m²", "methods_and_checks": ["Single points, in VASP unless another code is named, on r²SCAN+rVV10 structures that the learned potential PET-MAD searched, at 0 K with static nuclei. One-shot HSE06 is HSE06's energy and levels on r²SCAN+rVV10's orbitals, without self-consistency. r²SCAN+rVV10's adsorption energies of water, with no vibrations, against 10 heats measured on oxides' powders: 39% off on average (our mark is 25%), and 10 are too large in size; the changes between them are 59% off (mark 50%), and 26 of 33 go the right way. This missed our marks. r²SCAN+rVV10's adsorption energies of water and ammonia, with no vibrations, against 6 from thermal desorption off single faces of TiO2 and MgO: 24% off on average (our mark is 25%), and 5 are too large in size; the changes between them are 40% off (mark 50%), and 6 of 6 go the right way. This met our marks. r²SCAN+rVV10's surface energies with water, against 7 measured on powders: 62% off on average (our mark is 25%), and 0 are too large in size; the changes between them are 92% off (mark 50%), and 13 of 17 go the right way. This missed our marks. A search with twice the effort, from another seed, found a lower form, by over 0.02 J/m², in 3 of 34 films with an ending or moved ions that keep their phase. The largest gain was 0.09 J/m², or 8% of their mean surface energy. The records give the forms so found, but a film with no such start may have missed as much."], "members": [{"member": "n = 1", "note": "The bare film that its change counts from is only metastable, 0.37 J/m² over one that has left the phase, in r²SCAN+rVV10.", "r²SCAN+rVV10": 0.937, "r²SCAN": 0.788, "PBEsol": 0.675, "LDA": 0.656, "one-shot HSE06": 0.754, "HSE06": 0.75}, {"member": "n = 2", "note": "The bare film that its change counts from is only metastable, 0.37 J/m² over one that has left the phase, in r²SCAN+rVV10.", "r²SCAN+rVV10": -0.125, "r²SCAN": -0.162, "PBEsol": -0.174, "LDA": -0.453, "one-shot HSE06": -0.052, "HSE06": -0.056}, {"member": "n = 3", "note": "The bare film that its change counts from is only metastable, 0.37 J/m² over one that has left the phase, in r²SCAN+rVV10. Some of its molecules are on no cation, and its levels depend on how those are turned, so they aren't compared.", "r²SCAN+rVV10": -0.54, "r²SCAN": -0.509, "PBEsol": -0.564, "LDA": -1.021, "one-shot HSE06": -0.322, "HSE06": -0.331}, {"member": "n = 4", "note": "The bare film that its change counts from is only metastable, 0.37 J/m² over one that has left the phase, in r²SCAN+rVV10. Some of its molecules are on no cation, and its levels depend on how those are turned, so they aren't compared.", "r²SCAN+rVV10": -1.024, "r²SCAN": -0.919, "PBEsol": -1.071, "LDA": -1.791, "one-shot HSE06": -0.648, "HSE06": -0.661}], "agreement": {"margin": 0.02, "all methods": {"on_each_member's_sign": {"agree": 4, "disagree": 0}, "on_each_pair's_order": {"agree": 6, "disagree": 0}}, "r²SCAN against r²SCAN+rVV10": {"on_each_member's_sign": {"agree": 4, "disagree": 0}, "on_each_pair's_order": {"agree": 6, "disagree": 0}, "mean_difference": -0.0125, "mean_absolute_difference_as_percent_of_the_mean_size": 12.3, "mean_absolute_difference_in_changes_between_members_as_percent_of_their_mean_size": 13.2}, "PBEsol against r²SCAN+rVV10": {"on_each_member's_sign": {"agree": 4, "disagree": 0}, "on_each_pair's_order": {"agree": 6, "disagree": 0}, "mean_difference": -0.0955, "mean_absolute_difference_as_percent_of_the_mean_size": 14.5, "mean_absolute_difference_in_changes_between_members_as_percent_of_their_mean_size": 11.4}, "LDA against r²SCAN+rVV10": {"on_each_member's_sign": {"agree": 4, "disagree": 0}, "on_each_pair's_order": {"agree": 6, "disagree": 0}, "mean_difference": -0.464, "mean_absolute_difference_as_percent_of_the_mean_size": 70.7, "mean_absolute_difference_in_changes_between_members_as_percent_of_their_mean_size": 25.6}, "one-shot HSE06 against r²SCAN+rVV10": {"on_each_member's_sign": {"agree": 4, "disagree": 0}, "on_each_pair's_order": {"agree": 6, "disagree": 0}, "mean_difference": 0.121, "mean_absolute_difference_as_percent_of_the_mean_size": 32.4, "mean_absolute_difference_in_changes_between_members_as_percent_of_their_mean_size": 28.9}, "HSE06 against r²SCAN+rVV10": {"on_each_member's_sign": {"agree": 4, "disagree": 0}, "on_each_pair's_order": {"agree": 6, "disagree": 0}, "mean_difference": 0.113, "mean_absolute_difference_as_percent_of_the_mean_size": 31.5, "mean_absolute_difference_in_changes_between_members_as_percent_of_their_mean_size": 28.4}}}, {"quantity": "the film's energy over the compound's usual crystal, against free H2O at 0 K, in meV per cation", "methods_and_checks": ["Single points, in VASP unless another code is named, on r²SCAN+rVV10 structures that the learned potential PET-MAD searched, at 0 K with static nuclei. One-shot HSE06 is HSE06's energy and levels on r²SCAN+rVV10's orbitals, without self-consistency. r²SCAN+rVV10's adsorption energies of water, with no vibrations, against 10 heats measured on oxides' powders: 39% off on average (our mark is 25%), and 10 are too large in size; the changes between them are 59% off (mark 50%), and 26 of 33 go the right way. This missed our marks. r²SCAN+rVV10's adsorption energies of water and ammonia, with no vibrations, against 6 from thermal desorption off single faces of TiO2 and MgO: 24% off on average (our mark is 25%), and 5 are too large in size; the changes between them are 40% off (mark 50%), and 6 of 6 go the right way. This met our marks. r²SCAN+rVV10's surface energies with water, against 7 measured on powders: 62% off on average (our mark is 25%), and 0 are too large in size; the changes between them are 92% off (mark 50%), and 13 of 17 go the right way. This missed our marks. A search with twice the effort, from another seed, found a lower form, by over 0.02 J/m², in 3 of 34 films with an ending or moved ions that keep their phase. The largest gain was 0.09 J/m², or 8% of their mean surface energy. The records give the forms so found, but a film with no such start may have missed as much."], "members": [{"member": "n = 1", "note": "The bare film that its change counts from is only metastable, 0.37 J/m² over one that has left the phase, in r²SCAN+rVV10.", "r²SCAN+rVV10": 296.0, "r²SCAN": 269.8, "PBEsol": 240.5, "LDA": 223.1, "one-shot HSE06": 272.8, "HSE06": 271.9}, {"member": "n = 2", "note": "The bare film that its change counts from is only metastable, 0.37 J/m² over one that has left the phase, in r²SCAN+rVV10.", "r²SCAN+rVV10": 0.0, "r²SCAN": 4.8, "PBEsol": 3.7, "LDA": -86.4, "one-shot HSE06": 47.9, "HSE06": 47.1}, {"member": "n = 3", "note": "The bare film that its change counts from is only metastable, 0.37 J/m² over one that has left the phase, in r²SCAN+rVV10. Some of its molecules are on no cation, and its levels depend on how those are turned, so they aren't compared.", "r²SCAN+rVV10": -115.8, "r²SCAN": -92.0, "PBEsol": -105.1, "LDA": -244.7, "one-shot HSE06": -27.6, "HSE06": -29.7}, {"member": "n = 4", "note": "The bare film that its change counts from is only metastable, 0.37 J/m² over one that has left the phase, in r²SCAN+rVV10. Some of its molecules are on no cation, and its levels depend on how those are turned, so they aren't compared.", "r²SCAN+rVV10": -250.8, "r²SCAN": -206.5, "PBEsol": -246.4, "LDA": -459.5, "one-shot HSE06": -118.3, "HSE06": -121.6}], "agreement": {"margin": 3.0, "all methods": {"on_each_member's_sign": {"agree": 3, "disagree": 1}, "on_each_pair's_order": {"agree": 6, "disagree": 0}}, "r²SCAN against r²SCAN+rVV10": {"on_each_member's_sign": {"agree": 3, "disagree": 0, "too_close_to_tell": 1}, "on_each_pair's_order": {"agree": 6, "disagree": 0}, "mean_difference": 11.7, "mean_absolute_difference_as_percent_of_the_mean_size": 15.0, "mean_absolute_difference_in_changes_between_members_as_percent_of_their_mean_size": 13.1}, "PBEsol against r²SCAN+rVV10": {"on_each_member's_sign": {"agree": 3, "disagree": 0, "too_close_to_tell": 1}, "on_each_pair's_order": {"agree": 6, "disagree": 0}, "mean_difference": -9.17, "mean_absolute_difference_as_percent_of_the_mean_size": 11.2, "mean_absolute_difference_in_changes_between_members_as_percent_of_their_mean_size": 11.3}, "LDA against r²SCAN+rVV10": {"on_each_member's_sign": {"agree": 3, "disagree": 0, "too_close_to_tell": 1}, "on_each_pair's_order": {"agree": 6, "disagree": 0}, "mean_difference": -124.0, "mean_absolute_difference_as_percent_of_the_mean_size": 75.0, "mean_absolute_difference_in_changes_between_members_as_percent_of_their_mean_size": 25.6}, "one-shot HSE06 against r²SCAN+rVV10": {"on_each_member's_sign": {"agree": 3, "disagree": 0, "too_close_to_tell": 1}, "on_each_pair's_order": {"agree": 6, "disagree": 0}, "mean_difference": 61.4, "mean_absolute_difference_as_percent_of_the_mean_size": 44.0, "mean_absolute_difference_in_changes_between_members_as_percent_of_their_mean_size": 28.9}, "HSE06 against r²SCAN+rVV10": {"on_each_member's_sign": {"agree": 3, "disagree": 0, "too_close_to_tell": 1}, "on_each_pair's_order": {"agree": 6, "disagree": 0}, "mean_difference": 59.6, "mean_absolute_difference_as_percent_of_the_mean_size": 43.2, "mean_absolute_difference_in_changes_between_members_as_percent_of_their_mean_size": 28.4}}}, {"quantity": "the film's gap, in eV", "methods_and_checks": ["Single points, in VASP unless another code is named, on r²SCAN+rVV10 structures that the learned potential PET-MAD searched, at 0 K with static nuclei. One-shot HSE06 is HSE06's energy and levels on r²SCAN+rVV10's orbitals, without self-consistency. The crystals' ionisation energies in HSE06, one-shot or self-consistent, against 9 from photoemission on oxides and GaN: 7% off on average (our mark is 10%), and 3 are too large in size; the changes between them are 71% off (mark 50%), and 24 of 27 go the right way. This missed our marks. A search with twice the effort, from another seed, found a lower form, by over 0.02 J/m², in 3 of 34 films with an ending or moved ions that keep their phase. The largest gain was 0.09 J/m², or 8% of their mean surface energy. The records give the forms so found, but a film with no such start may have missed as much. With hydrogen on the faces, the levels depend on which of several nearly tied arrangements is lowest. In 33 of our first 94 watered films with several forms, those within 0.1 eV of each other differed by over 0.5 eV in the vacuum's step, and by up to 1.9 eV, or 30% of an ionisation energy. One-shot gaps are wider than self-consistent ones by 10% in TiO2, 32% in CeO2, and within 5% of them in our other compounds that had both."], "members": [{"member": "n = 1", "note": "The bare film that its change counts from is only metastable, 0.37 J/m² over one that has left the phase, in r²SCAN+rVV10.", "r²SCAN+rVV10": 4.38, "one-shot HSE06": 5.63, "HSE06": 5.52}, {"member": "n = 2", "note": "The bare film that its change counts from is only metastable, 0.37 J/m² over one that has left the phase, in r²SCAN+rVV10.", "r²SCAN+rVV10": 4.5, "one-shot HSE06": 5.74, "HSE06": 5.64}, {"member": "n = 3", "note": "The bare film that its change counts from is only metastable, 0.37 J/m² over one that has left the phase, in r²SCAN+rVV10. Some of its molecules are on no cation, and its levels depend on how those are turned, so they aren't compared."}, {"member": "n = 4", "note": "The bare film that its change counts from is only metastable, 0.37 J/m² over one that has left the phase, in r²SCAN+rVV10. Some of its molecules are on no cation, and its levels depend on how those are turned, so they aren't compared."}], "agreement": {"margin": 0.05, "all methods": {"on_each_member's_sign": {"agree": 2, "disagree": 0}, "on_each_pair's_order": {"agree": 1, "disagree": 0}}, "one-shot HSE06 against r²SCAN+rVV10": {"on_each_member's_sign": {"agree": 2, "disagree": 0}, "on_each_pair's_order": {"agree": 1, "disagree": 0}, "mean_difference": 1.25, "mean_absolute_difference_as_percent_of_the_mean_size": 28.0, "mean_absolute_difference_in_changes_between_members_as_percent_of_their_mean_size": 8.3}, "HSE06 against r²SCAN+rVV10": {"on_each_member's_sign": {"agree": 2, "disagree": 0}, "on_each_pair's_order": {"agree": 1, "disagree": 0}, "mean_difference": 1.14, "mean_absolute_difference_as_percent_of_the_mean_size": 25.7, "mean_absolute_difference_in_changes_between_members_as_percent_of_their_mean_size": 0.0}}}, {"quantity": "the crystal's ionisation energy through the film's faces, as their mean, in eV", "methods_and_checks": ["Single points, in VASP unless another code is named, on r²SCAN+rVV10 structures that the learned potential PET-MAD searched, at 0 K with static nuclei. One-shot HSE06 is HSE06's energy and levels on r²SCAN+rVV10's orbitals, without self-consistency. The crystals' ionisation energies in HSE06, one-shot or self-consistent, against 9 from photoemission on oxides and GaN: 7% off on average (our mark is 10%), and 3 are too large in size; the changes between them are 71% off (mark 50%), and 24 of 27 go the right way. This missed our marks. A search with twice the effort, from another seed, found a lower form, by over 0.02 J/m², in 3 of 34 films with an ending or moved ions that keep their phase. The largest gain was 0.09 J/m², or 8% of their mean surface energy. The records give the forms so found, but a film with no such start may have missed as much. With hydrogen on the faces, the levels depend on which of several nearly tied arrangements is lowest. In 33 of our first 94 watered films with several forms, those within 0.1 eV of each other differed by over 0.5 eV in the vacuum's step, and by up to 1.9 eV, or 30% of an ionisation energy. One-shot gaps are wider than self-consistent ones by 10% in TiO2, 32% in CeO2, and within 5% of them in our other compounds that had both."], "members": [{"member": "n = 1", "note": "The bare film that its change counts from is only metastable, 0.37 J/m² over one that has left the phase, in r²SCAN+rVV10.", "r²SCAN+rVV10": 6.91, "one-shot HSE06": 7.66, "HSE06": 7.71}, {"member": "n = 2", "note": "The bare film that its change counts from is only metastable, 0.37 J/m² over one that has left the phase, in r²SCAN+rVV10.", "r²SCAN+rVV10": 7.2, "one-shot HSE06": 7.95, "HSE06": 8.0}, {"member": "n = 3", "note": "The bare film that its change counts from is only metastable, 0.37 J/m² over one that has left the phase, in r²SCAN+rVV10. Some of its molecules are on no cation, and its levels depend on how those are turned, so they aren't compared."}, {"member": "n = 4", "note": "The bare film that its change counts from is only metastable, 0.37 J/m² over one that has left the phase, in r²SCAN+rVV10. Some of its molecules are on no cation, and its levels depend on how those are turned, so they aren't compared."}], "agreement": {"margin": 0.05, "all methods": {"on_each_member's_sign": {"agree": 2, "disagree": 0}, "on_each_pair's_order": {"agree": 1, "disagree": 0}}, "one-shot HSE06 against r²SCAN+rVV10": {"on_each_member's_sign": {"agree": 2, "disagree": 0}, "on_each_pair's_order": {"agree": 1, "disagree": 0}, "mean_difference": 0.75, "mean_absolute_difference_as_percent_of_the_mean_size": 10.6, "mean_absolute_difference_in_changes_between_members_as_percent_of_their_mean_size": 0.0}, "HSE06 against r²SCAN+rVV10": {"on_each_member's_sign": {"agree": 2, "disagree": 0}, "on_each_pair's_order": {"agree": 1, "disagree": 0}, "mean_difference": 0.8, "mean_absolute_difference_as_percent_of_the_mean_size": 11.3, "mean_absolute_difference_in_changes_between_members_as_percent_of_their_mean_size": 0.0}}}, {"quantity": "the energy of the change from the bare film, against free H2O at 0 K, in eV for each (H2O taken up)", "methods_and_checks": ["Single points, in VASP unless another code is named, on r²SCAN+rVV10 structures that the learned potential PET-MAD searched, at 0 K with static nuclei. One-shot HSE06 is HSE06's energy and levels on r²SCAN+rVV10's orbitals, without self-consistency. r²SCAN+rVV10's adsorption energies of water, with no vibrations, against 10 heats measured on oxides' powders: 39% off on average (our mark is 25%), and 10 are too large in size; the changes between them are 59% off (mark 50%), and 26 of 33 go the right way. This missed our marks. r²SCAN+rVV10's adsorption energies of water and ammonia, with no vibrations, against 6 from thermal desorption off single faces of TiO2 and MgO: 24% off on average (our mark is 25%), and 5 are too large in size; the changes between them are 40% off (mark 50%), and 6 of 6 go the right way. This met our marks. r²SCAN+rVV10's surface energies with water, against 7 measured on powders: 62% off on average (our mark is 25%), and 0 are too large in size; the changes between them are 92% off (mark 50%), and 13 of 17 go the right way. This missed our marks. A search with twice the effort, from another seed, found a lower form, by over 0.02 J/m², in 3 of 34 films with an ending or moved ions that keep their phase. The largest gain was 0.09 J/m², or 8% of their mean surface energy. The records give the forms so found, but a film with no such start may have missed as much."], "members": [{"member": "n = 1", "note": "The bare film that its change counts from is only metastable, 0.37 J/m² over one that has left the phase, in r²SCAN+rVV10.", "r²SCAN+rVV10": -1.935, "r²SCAN": -1.797, "PBEsol": -1.731, "LDA": -2.13, "one-shot HSE06": -1.663, "HSE06": -1.665}, {"member": "n = 2", "note": "The bare film that its change counts from is only metastable, 0.37 J/m² over one that has left the phase, in r²SCAN+rVV10.", "r²SCAN+rVV10": -1.856, "r²SCAN": -1.694, "PBEsol": -1.576, "LDA": -1.994, "one-shot HSE06": -1.506, "HSE06": -1.507}, {"member": "n = 3", "note": "The bare film that its change counts from is only metastable, 0.37 J/m² over one that has left the phase, in r²SCAN+rVV10. Some of its molecules are on no cation, and its levels depend on how those are turned, so they aren't compared.", "r²SCAN+rVV10": -1.469, "r²SCAN": -1.323, "PBEsol": -1.268, "LDA": -1.646, "one-shot HSE06": -1.155, "HSE06": -1.158}, {"member": "n = 4", "note": "The bare film that its change counts from is only metastable, 0.37 J/m² over one that has left the phase, in r²SCAN+rVV10. Some of its molecules are on no cation, and its levels depend on how those are turned, so they aren't compared.", "r²SCAN+rVV10": -1.304, "r²SCAN": -1.164, "PBEsol": -1.163, "LDA": -1.557, "one-shot HSE06": -1.002, "HSE06": -1.007}], "agreement": {"margin": 0.03, "all methods": {"on_each_member's_sign": {"agree": 4, "disagree": 0}, "on_each_pair's_order": {"agree": 6, "disagree": 0}}, "r²SCAN against r²SCAN+rVV10": {"on_each_member's_sign": {"agree": 4, "disagree": 0}, "on_each_pair's_order": {"agree": 6, "disagree": 0}, "mean_difference": 0.147, "mean_absolute_difference_as_percent_of_the_mean_size": 8.9, "mean_absolute_difference_in_changes_between_members_as_percent_of_their_mean_size": 3.4}, "PBEsol against r²SCAN+rVV10": {"on_each_member's_sign": {"agree": 4, "disagree": 0}, "on_each_pair's_order": {"agree": 6, "disagree": 0}, "mean_difference": 0.207, "mean_absolute_difference_as_percent_of_the_mean_size": 12.6, "mean_absolute_difference_in_changes_between_members_as_percent_of_their_mean_size": 18.4}, "LDA against r²SCAN+rVV10": {"on_each_member's_sign": {"agree": 4, "disagree": 0}, "on_each_pair's_order": {"agree": 6, "disagree": 0}, "mean_difference": -0.191, "mean_absolute_difference_as_percent_of_the_mean_size": 11.6, "mean_absolute_difference_in_changes_between_members_as_percent_of_their_mean_size": 15.9}, "one-shot HSE06 against r²SCAN+rVV10": {"on_each_member's_sign": {"agree": 4, "disagree": 0}, "on_each_pair's_order": {"agree": 6, "disagree": 0}, "mean_difference": 0.31, "mean_absolute_difference_as_percent_of_the_mean_size": 18.9, "mean_absolute_difference_in_changes_between_members_as_percent_of_their_mean_size": 10.8}, "HSE06 against r²SCAN+rVV10": {"on_each_member's_sign": {"agree": 4, "disagree": 0}, "on_each_pair's_order": {"agree": 6, "disagree": 0}, "mean_difference": 0.307, "mean_absolute_difference_as_percent_of_the_mean_size": 18.7, "mean_absolute_difference_in_changes_between_members_as_percent_of_their_mean_size": 11.0}}}, {"quantity": "the mean surface stress, in N/m", "methods_and_checks": ["Single points, in VASP unless another code is named, on r²SCAN+rVV10 structures that the learned potential PET-MAD searched, at 0 K with static nuclei. One-shot HSE06 is HSE06's energy and levels on r²SCAN+rVV10's orbitals, without self-consistency. It hasn't been checked against measurements. A search with twice the effort, from another seed, found a lower form, by over 0.02 J/m², in 3 of 34 films with an ending or moved ions that keep their phase. The largest gain was 0.09 J/m², or 8% of their mean surface energy. The records give the forms so found, but a film with no such start may have missed as much."], "members": [{"member": "n = 1", "note": "The bare film that its change counts from is only metastable, 0.37 J/m² over one that has left the phase, in r²SCAN+rVV10.", "r²SCAN+rVV10": -0.85}, {"member": "n = 2", "note": "The bare film that its change counts from is only metastable, 0.37 J/m² over one that has left the phase, in r²SCAN+rVV10.", "r²SCAN+rVV10": -1.17}, {"member": "n = 3", "note": "The bare film that its change counts from is only metastable, 0.37 J/m² over one that has left the phase, in r²SCAN+rVV10. Some of its molecules are on no cation, and its levels depend on how those are turned, so they aren't compared.", "r²SCAN+rVV10": -0.89}, {"member": "n = 4", "note": "The bare film that its change counts from is only metastable, 0.37 J/m² over one that has left the phase, in r²SCAN+rVV10. Some of its molecules are on no cation, and its levels depend on how those are turned, so they aren't compared.", "r²SCAN+rVV10": -1.99}]}, {"quantity": "the polar shift in the film's middle, as a percentage of the crystal's", "methods_and_checks": ["Single points, in VASP unless another code is named, on r²SCAN+rVV10 structures that the learned potential PET-MAD searched, at 0 K with static nuclei. One-shot HSE06 is HSE06's energy and levels on r²SCAN+rVV10's orbitals, without self-consistency. It hasn't been checked against measurements. A search with twice the effort, from another seed, found a lower form, by over 0.02 J/m², in 3 of 34 films with an ending or moved ions that keep their phase. The largest gain was 0.09 J/m², or 8% of their mean surface energy. The records give the forms so found, but a film with no such start may have missed as much. With hydrogen on the faces, the levels depend on which of several nearly tied arrangements is lowest. In 33 of our first 94 watered films with several forms, those within 0.1 eV of each other differed by over 0.5 eV in the vacuum's step, and by up to 1.9 eV, or 30% of an ionisation energy."], "members": [{"member": "n = 1", "note": "The bare film that its change counts from is only metastable, 0.37 J/m² over one that has left the phase, in r²SCAN+rVV10.", "r²SCAN+rVV10": 105.0}, {"member": "n = 2", "note": "The bare film that its change counts from is only metastable, 0.37 J/m² over one that has left the phase, in r²SCAN+rVV10.", "r²SCAN+rVV10": 106.0}, {"member": "n = 3", "note": "The bare film that its change counts from is only metastable, 0.37 J/m² over one that has left the phase, in r²SCAN+rVV10. Some of its molecules are on no cation, and its levels depend on how those are turned, so they aren't compared.", "r²SCAN+rVV10": 106.0}, {"member": "n = 4", "note": "The bare film that its change counts from is only metastable, 0.37 J/m² over one that has left the phase, in r²SCAN+rVV10. Some of its molecules are on no cation, and its levels depend on how those are turned, so they aren't compared.", "r²SCAN+rVV10": 105.0}]}]}